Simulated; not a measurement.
{"formula": "KThP3O10", "space_group": "P2_12_12_1", "property": "refractive index and optical absorption", "method": {"name": "r²SCAN by independent particles, moved to HSE06's gap, without excitons, local fields, phonons or spin–orbit coupling", "program": "dft", "known_error": "In our tests on 54 crystals with direct gaps over 1.2 eV, it missed the refractive index measured below the gap by 3% on average, while Abbe numbers were about a quarter too high, and absorption near the edge was often only half the measured."}, "notes": ["The onsets share the error of HSE06's gap. In our tests on 19 crystals other than halides to which it gave over 6 eV, HSE06 missed the measured gap, mostly an edge of absorption, by 0.65 eV on average, and was usually too narrow.", "Coordinates of k are in the reciprocal axes of the conventional cell.", "The remaining notes are on the crystal's structure and ground state.", "The gap in r²SCAN is typically 20 to 30% too narrow, by our tests.", "With spin–orbit coupling a gap in r²SCAN is usually too narrow, so it needn't be nearer the real one than the gap without."], "caution": "The crystal's structure or ground state is in some doubt; see the notes after the results.", "values": {"refractive_index_at_long_wavelengths": 1.62, "electronic_permittivity": 2.64, "refractive_index_at_589_nm": 1.64, "refractive_index_at_589_nm_by_polarisation": {"along a": 1.63, "along b": 1.64, "along c": 1.64}, "birefringence_at_long_wavelengths": 0.016, "birefringence_at_589_nm": 0.017, "abbe_number": 72, "onset_of_direct_absorption_at_1_per_μm_eV": 7.27, "onset_above_band_gap_eV": 0.04, "onset_of_direct_absorption_at_10_per_μm_eV": 7.37, "direct_absorption_at_589_nm_per_μm": 0, "efficiency_of_an_ideal_solar_cell_0.5_μm_thick_by_direct_absorption_percent": 0.0}, "structure": {"cell": {"a": 8.25, "b": 10.064, "c": 10.21}, "sites": [["K", "4a", 0.1576, 0.0142, 0.0806], ["Th", "4a", 0.1119, 0.4973, 0.0982], ["P", "4a", 0.0239, 0.6214, 0.759], ["P", "4a", 0.2003, 0.2675, 0.3738], ["P", "4a", 0.2284, 0.7487, 0.3663], ["O", "4a", 0.0113, 0.5336, 0.8775], ["O", "4a", 0.0927, 0.5583, 0.638], ["O", "4a", 0.1022, 0.3667, 0.295], ["O", "4a", 0.1222, 0.8631, 0.408], ["O", "4a", 0.1314, 0.1287, 0.3759], ["O", "4a", 0.1289, 0.7501, 0.795], ["O", "4a", 0.1492, 0.1807, 0.7618], ["O", "4a", 0.1468, 0.6403, 0.2889], ["O", "4a", 0.1714, 0.2995, 0.9809], ["O", "4a", 0.2448, 0.3192, 0.5087]], "relaxed_in": "r²SCAN", "starting_structure": "a calculated one from the Materials Project"}, "ground_state": {"method": "r²SCAN", "program": "dft", "energy_above_hull_meV_per_atom": 0, "magnetic_order": "none"}, "notes_on_the_results": {"notes": ["Every transition is moved up by 1.42 eV, which makes the least direct gap 7.23 eV, as in HSE06. That is also its band gap.", "The transition across r²SCAN's least direct gap, at a point near k = (0.25, 0, 0.22), is weak: its Kane energy 2|p|²/m is 0.25 eV, as a mean over polarisations (0.26 along a, 0.26 along b and 0.25 along c). Several states lie at each end, and the Kane energy is summed over those at one end. The first transition at that point whose mean Kane energy is 1 eV or more lies 1.76 eV higher.", "The polarisations' onsets lie close together: their spread, from where one reaches 1 per μm to where all do, is 0.03 eV.", "Up to 14 eV, the mean ε₂, smoothed by 0.1 eV, has a peak of 3.2 at 11.7 eV.", "The remaining notes are on the crystal's structure and ground state.", "The ground state's band edges weren't searched for again with spin–orbit coupling, so its gap with that may be too wide."]}, "run_times": {"this_property": ["HSE06 single point with band energies (60 atoms, 8 k-points, bands at 8 k-points): 52 s on 32 vCPUs (AMD EPYC).", "r²SCAN single point with independent-particle optics (60 atoms, 24 k-points, 12-point k-mesh for the optics, 432 bands, k·p interpolation between the k-points): 97 s on 16 vCPUs (AMD EPYC).", "r²SCAN single point with independent-particle optics (60 atoms, 24 k-points, 1 k-point for the optics, 171 empty bands): 85 s on 16 vCPUs (AMD EPYC).", "Together these used 76 vCPU-minutes."]}}